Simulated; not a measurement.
{"material": "amorphous Y₀.₈Hf₀.₂O₀.₉₇N₀.₄₂ on GaN", "family": "amorphous insulators on GaN and silicon carbide", "design": {"channel": "GaN", "host": "Y", "guest": "Hf", "share": 0.2, "nitrogen": 0.3}, "what": "one periodic stack of amorphous Y₀.₈Hf₀.₂O₀.₉₇N₀.₄₂ and GaN(0001), with two interfaces", "formula": "Ga120Hf9Y36H18N142O48", "method": "Quenched from the melt with the learned potential PET-MAD, and partly relaxed in r²SCAN with the channel's inner planes held. The barriers use this stack's line-up, HSE06 edges for the channel, and dielectric-dependent PBE0 edges for the vibrating glass. The channel is two mirrored halves, whose backs are capped with hydrogen and face each other across a gap.", "check_against_measurements": {"summary": "Barriers for holes were compared with 18 photoemission values from three groups, mostly of simple oxides on GaN. A change of insulator within one group's values was 0.63 eV off, against 1.03 eV for predicting no change, but among the metal oxides alone it was hardly better than predicting no change. Barriers for electrons failed the same check (1.6 eV off, no better than no change), and oxynitrides, the interface's own dipole and the other properties are unchecked.", "properties": {"barrier for holes": {"bar": "missed, with an error in a change of 0.63 eV, where 0.5 was allowed and predicting no change gives 1.03", "least_change_taken_as_resolved": "0.65 eV"}}, "failed": {"barrier for electrons": "an error in a change of 1.63 eV, against a bar of 0.50 and 1.60 for predicting no change"}}, "known_limit": "Against 12 measured cases on GaN and SiC, ten of this method's conduction edges were within about 0.8 eV, as often high as low. MgO's was about 3 eV too low, and that of an oxide of Al and Ti 1.5 eV too high. So a change in the barrier for electrons between insulators was no better than predicting none.", "caveats": ["By our own rule, a cell is partly crystallised if its cations' strongest Bragg peak is over half a perfect crystal's. Glassy ones have 0.15 to 0.4 of it, and some lie between.", "The hybrid's gaps of these glasses can miss those of real films by about 2 eV either way. Silica's is 9.9 eV against a measured 8.9 (Afanas'ev and Stesmans, 2000), and MgO's barriers on GaN are 2.3 eV for holes and 0.1 for electrons, against a measured 1.2 and 2.8 (Supardan and colleagues, 2019)."], "quench_ps": 13.8, "partly_crystallised": false, "strongest_bragg_peak_of_the_cations": 0.314, "barriers_ev": {"electrons": 1.185, "holes": -0.385}, "r2scan_gap_at_one_k_point_ev": 1.215, "largest_force_left_ev_angstrom": 0.154, "structure_from_learned_potential": {"lattice_angstrom": [[9.567, 5.524, 0.0], [-9.567, 5.524, 0.0], [0.0, 0.0, 47.885]], "sites_fractional": [["Ga", 0.0005, 0.513, 0.585], ["Ga", 0.172, 0.8388, 0.5876], ["Ga", 0.0026, 0.0, 0.5888], ["Ga", 0.1509, 0.3324, 0.5871], ["Ga", 0.3276, 0.6632, 0.585], ["Ga", 0.3347, 0.1737, 0.5872], ["Ga", 0.4931, 0.5005, 0.5873], ["Ga", 0.6636, 0.8338, 0.5909], ["Ga", 0.4922, 0.9954, 0.5779], ["Ga", 0.6693, 0.339, 0.5874], ["Ga", 0.8287, 0.6685, 0.5878], ["Ga", 0.8316, 0.1649, 0.5779], ["N", 0.1682, 0.6732, 0.5714], ["N", 0.3327, 0.0082, 0.5712], ["N", 0.1635, 0.1693, 0.5741], ["N", 0.3234, 0.494, 0.5726], ["N", 0.4985, 0.8314, 0.5725], ["N", 0.5014, 0.3363, 0.573], ["N", 0.6619, 0.6695, 0.5735], ["N", 0.8337, 0.9979, 0.574], ["N", 0.6629, 0.1657, 0.5726], ["N", 0.8308, 0.5045, 0.5723], ["N", 0.9999, 0.8334, 0.5741], ["N", 0.9919, 0.3385, 0.5715], ["Ga", 0.1673, 0.6682, 0.5314], ["Ga", 0.3305, 0.0009, 0.5306], ["Ga", 0.1661, 0.1668, 0.5327], ["Ga", 0.3326, 0.4986, 0.532], ["Ga", 0.5005, 0.8306, 0.5312], ["Ga", 0.4998, 0.3339, 0.5324], ["Ga", 0.6661, 0.6665, 0.5328], ["Ga", 0.8334, 0.9962, 0.5317], ["Ga", 0.666, 0.1686, 0.53], ["Ga", 0.833, 0.5014, 0.5319], ["Ga", 0.9996, 0.8325, 0.5329], ["Ga", 0.002, 0.3364, 0.5305], ["N", 0.0, 0.5, 0.5183], ["N", 0.1667, 0.8333, 0.5183], ["N", 0.0, 0.0, 0.5183], ["N", 0.1667, 0.3333, 0.5183], ["N", 0.3333, 0.6667, 0.5183], ["N", 0.3333, 0.1667, 0.5183], ["N", 0.5, 0.5, 0.5183], ["N", 0.6667, 0.8333, 0.5183], ["N", 0.5, 0.0, 0.5183], ["N", 0.6667, 0.3333, 0.5183], ["N", 0.8333, 0.6667, 0.5183], ["N", 0.8333, 0.1667, 0.5183], ["Ga", 0.0, 0.5, 0.4775], ["Ga", 0.1667, 0.8333, 0.4775], ["Ga", 0.0, 0.0, 0.4775], ["Ga", 0.1667, 0.3333, 0.4775], ["Ga", 0.3333, 0.6667, 0.4775], ["Ga", 0.3333, 0.1667, 0.4775], ["Ga", 0.5, 0.5, 0.4775], ["Ga", 0.6667, 0.8333, 0.4775], ["Ga", 0.5, 0.0, 0.4775], ["Ga", 0.6667, 0.3333, 0.4775], ["Ga", 0.8333, 0.6667, 0.4775], ["Ga", 0.8333, 0.1667, 0.4775], ["N", 0.1667, 0.6667, 0.4641], ["N", 0.3333, 1.0, 0.4641], ["N", 0.1667, 0.1667, 0.4641], ["N", 0.3333, 0.5, 0.4641], ["N", 0.5, 0.8333, 0.4641], ["N", 0.5, 0.3333, 0.4641], ["N", 0.6667, 0.6667, 0.4641], ["N", 0.8333, 1.0, 0.4641], ["N", 0.6667, 0.1667, 0.4641], ["N", 0.8333, 0.5, 0.4641], ["N", 0.0, 0.8333, 0.4641], ["N", 1.0, 0.3333, 0.4641], ["Ga", 0.1667, 0.6667, 0.4232], ["Ga", 0.3333, 1.0, 0.4232], ["Ga", 0.1667, 0.1667, 0.4232], ["Ga", 0.3333, 0.5, 0.4232], ["Ga", 0.5, 0.8333, 0.4232], ["Ga", 0.5, 0.3333, 0.4232], ["Ga", 0.6667, 0.6667, 0.4232], ["Ga", 0.8333, 1.0, 0.4232], ["Ga", 0.6667, 0.1667, 0.4232], ["Ga", 0.8333, 0.5, 0.4232], ["Ga", 0.0, 0.8333, 0.4232], ["Ga", 1.0, 0.3333, 0.4232], ["N", 0.0, 0.5, 0.4099], ["N", 0.1667, 0.8333, 0.4099], ["N", 0.0, 0.0, 0.4099], ["N", 0.1667, 0.3333, 0.4099], ["N", 0.3333, 0.6667, 0.4099], ["N", 0.3333, 0.1667, 0.4099], ["N", 0.5, 0.5, 0.4099], ["N", 0.6667, 0.8333, 0.4099], ["N", 0.5, 0.0, 0.4099], ["N", 0.6667, 0.3333, 0.4099], ["N", 0.8333, 0.6667, 0.4099], ["N", 0.8333, 0.1667, 0.4099], ["Ga", 0.0, 0.5, 0.369], ["Ga", 0.1667, 0.8333, 0.369], ["Ga", 0.0, 0.0, 0.369], ["Ga", 0.1667, 0.3333, 0.369], ["Ga", 0.3333, 0.6667, 0.369], ["Ga", 0.3333, 0.1667, 0.369], ["Ga", 0.5, 0.5, 0.369], ["Ga", 0.6667, 0.8333, 0.369], ["Ga", 0.5, 0.0, 0.369], ["Ga", 0.6667, 0.3333, 0.369], ["Ga", 0.8333, 0.6667, 0.369], ["Ga", 0.8333, 0.1667, 0.369], ["N", 0.1667, 0.6667, 0.3556], ["N", 0.3333, 1.0, 0.3556], ["N", 0.1667, 0.1667, 0.3556], ["N", 0.3333, 0.5, 0.3556], ["N", 0.5, 0.8333, 0.3556], ["N", 0.5, 0.3333, 0.3556], ["N", 0.6667, 0.6667, 0.3556], ["N", 0.8333, 1.0, 0.3556], ["N", 0.6667, 0.1667, 0.3556], ["N", 0.8333, 0.5, 0.3556], ["N", 0.0, 0.8333, 0.3556], ["N", 1.0, 0.3333, 0.3556], ["H", 0.3333, 1.0, 0.3343], ["H", 0.1667, 0.1667, 0.3343], ["H", 0.3333, 0.5, 0.3343], ["H", 0.5, 0.8333, 0.3343], ["H", 0.6667, 0.6667, 0.3343], ["H", 0.6667, 0.1667, 0.3343], ["H", 0.8333, 0.5, 0.3343], ["H", 0.0, 0.8333, 0.3343], ["H", 1.0, 0.3333, 0.3343], ["Ga", 0.9877, 0.4948, 0.9987], ["Ga", 0.1745, 0.8269, 0.9967], ["Ga", 0.0087, 0.0009, 0.0038], ["Ga", 0.1703, 0.3457, 0.9987], ["Ga", 0.335, 0.6688, 0.009], ["Ga", 0.3133, 0.1561, 0.9973], ["Ga", 0.5105, 0.4976, 0.9969], ["Ga", 0.6528, 0.8215, 0.997], ["Ga", 0.5018, 0.0079, 0.9978], ["Ga", 0.6645, 0.3333, 0.0081], ["Ga", 0.8396, 0.6828, 0.9987], ["Ga", 0.8409, 0.1577, 0.997], ["N", 0.159, 0.6556, 0.0142], ["N", 0.333, 1.0, 0.0122], ["N", 0.1633, 0.1773, 0.0147], ["N", 0.3435, 0.5026, 0.0131], ["N", 0.5, 0.842, 0.0141], ["N", 0.4894, 0.3217, 0.0131], ["N", 0.6665, 0.6658, 0.0135], ["N", 0.8296, 0.9883, 0.012], ["N", 0.6758, 0.168, 0.0122], ["N", 0.8298, 0.5073, 0.0136], ["N", 0.0135, 0.8364, 0.014], ["N", 0.9967, 0.3321, 0.0119], ["Ga", 0.1636, 0.6659, 0.055], ["Ga", 0.3329, 1.0, 0.0531], ["Ga", 0.1671, 0.1685, 0.0549], ["Ga", 0.3347, 0.4977, 0.0547], ["Ga", 0.5029, 0.8369, 0.055], ["Ga", 0.496, 0.3317, 0.0545], ["Ga", 0.6666, 0.6666, 0.0536], ["Ga", 0.8321, 0.9981, 0.0537], ["Ga", 0.6679, 0.1645, 0.0544], ["Ga", 0.835, 0.5033, 0.0549], ["Ga", 0.0019, 0.833, 0.0545], ["Ga", 0.9996, 0.3329, 0.0533], ["N", 0.0, 0.5, 0.0676], ["N", 0.1667, 0.8333, 0.0676], ["N", 0.0, 0.0, 0.0676], ["N", 0.1667, 0.3333, 0.0676], ["N", 0.3333, 0.6667, 0.0676], ["N", 0.3333, 0.1667, 0.0676], ["N", 0.5, 0.5, 0.0676], ["N", 0.6667, 0.8333, 0.0676], ["N", 0.5, 0.0, 0.0676], ["N", 0.6667, 0.3333, 0.0676], ["N", 0.8333, 0.6667, 0.0676], ["N", 0.8333, 0.1667, 0.0676], ["Ga", 0.0, 0.5, 0.1085], ["Ga", 0.1667, 0.8333, 0.1085], ["Ga", 0.0, 0.0, 0.1085], ["Ga", 0.1667, 0.3333, 0.1085], ["Ga", 0.3333, 0.6667, 0.1085], ["Ga", 0.3333, 0.1667, 0.1085], ["Ga", 0.5, 0.5, 0.1085], ["Ga", 0.6667, 0.8333, 0.1085], ["Ga", 0.5, 0.0, 0.1085], ["Ga", 0.6667, 0.3333, 0.1085], ["Ga", 0.8333, 0.6667, 0.1085], ["Ga", 0.8333, 0.1667, 0.1085], ["N", 0.1667, 0.6667, 0.1218], ["N", 0.3333, 1.0, 0.1218], ["N", 0.1667, 0.1667, 0.1218], ["N", 0.3333, 0.5, 0.1218], ["N", 0.5, 0.8333, 0.1218], ["N", 0.5, 0.3333, 0.1218], ["N", 0.6667, 0.6667, 0.1218], ["N", 0.8333, 1.0, 0.1218], ["N", 0.6667, 0.1667, 0.1218], ["N", 0.8333, 0.5, 0.1218], ["N", 0.0, 0.8333, 0.1218], ["N", 1.0, 0.3333, 0.1218], ["Ga", 0.1667, 0.6667, 0.1627], ["Ga", 0.3333, 1.0, 0.1627], ["Ga", 0.1667, 0.1667, 0.1627], ["Ga", 0.3333, 0.5, 0.1627], ["Ga", 0.5, 0.8333, 0.1627], ["Ga", 0.5, 0.3333, 0.1627], ["Ga", 0.6667, 0.6667, 0.1627], ["Ga", 0.8333, 1.0, 0.1627], ["Ga", 0.6667, 0.1667, 0.1627], ["Ga", 0.8333, 0.5, 0.1627], ["Ga", 0.0, 0.8333, 0.1627], ["Ga", 1.0, 0.3333, 0.1627], ["N", 0.0, 0.5, 0.1761], ["N", 0.1667, 0.8333, 0.1761], ["N", 0.0, 0.0, 0.1761], ["N", 0.1667, 0.3333, 0.1761], ["N", 0.3333, 0.6667, 0.1761], ["N", 0.3333, 0.1667, 0.1761], ["N", 0.5, 0.5, 0.1761], ["N", 0.6667, 0.8333, 0.1761], ["N", 0.5, 0.0, 0.1761], ["N", 0.6667, 0.3333, 0.1761], ["N", 0.8333, 0.6667, 0.1761], ["N", 0.8333, 0.1667, 0.1761], ["Ga", 0.0, 0.5, 0.217], ["Ga", 0.1667, 0.8333, 0.217], ["Ga", 0.0, 0.0, 0.217], ["Ga", 0.1667, 0.3333, 0.217], ["Ga", 0.3333, 0.6667, 0.217], ["Ga", 0.3333, 0.1667, 0.217], ["Ga", 0.5, 0.5, 0.217], ["Ga", 0.6667, 0.8333, 0.217], ["Ga", 0.5, 0.0, 0.217], ["Ga", 0.6667, 0.3333, 0.217], ["Ga", 0.8333, 0.6667, 0.217], ["Ga", 0.8333, 0.1667, 0.217], ["N", 0.1667, 0.6667, 0.2303], ["N", 0.3333, 1.0, 0.2303], ["N", 0.1667, 0.1667, 0.2303], ["N", 0.3333, 0.5, 0.2303], ["N", 0.5, 0.8333, 0.2303], ["N", 0.5, 0.3333, 0.2303], ["N", 0.6667, 0.6667, 0.2303], ["N", 0.8333, 1.0, 0.2303], ["N", 0.6667, 0.1667, 0.2303], ["N", 0.8333, 0.5, 0.2303], ["N", 0.0, 0.8333, 0.2303], ["N", 1.0, 0.3333, 0.2303], ["H", 0.3333, 1.0, 0.2516], ["H", 0.1667, 0.1667, 0.2516], ["H", 0.3333, 0.5, 0.2516], ["H", 0.5, 0.8333, 0.2516], ["H", 0.6667, 0.6667, 0.2516], ["H", 0.6667, 0.1667, 0.2516], ["H", 0.8333, 0.5, 0.2516], ["H", 0.0, 0.8333, 0.2516], ["H", 1.0, 0.3333, 0.2516], ["N", 0.0524, 0.5977, 0.8172], ["Y", 0.293, 0.8423, 0.8135], ["Y", 0.3758, 0.8976, 0.7083], ["O", 0.249, 0.8109, 0.86], ["Y", 0.0101, 0.008, 0.9359], ["O", 0.7216, 0.1796, 0.6743], ["N", 0.5532, 0.9278, 0.7351], ["Hf", 0.9394, 0.7084, 0.8183], ["O", 0.8032, 0.6569, 0.6267], ["O", 0.4108, 0.0654, 0.803], ["Y", 0.6504, 0.351, 0.9379], ["O", 0.9759, 0.3011, 0.7981], ["O", 0.6679, 0.9802, 0.8841], ["O", 0.3235, 0.6467, 0.6231], ["Y", 0.4226, 0.6885, 0.8781], ["O", 0.6613, 0.2997, 0.7875], ["O", 0.3545, 0.0337, 0.6761], ["N", 0.6552, 0.8419, 0.6296], ["O", 0.7645, 0.246, 0.9191], ["Hf", 0.3734, 0.1999, 0.7018], ["Y", 0.761, 0.0716, 0.7122], ["O", 0.2089, 0.1634, 0.6775], ["N", 0.5648, 0.3394, 0.6811], ["N", 0.751, 0.5292, 0.8206], ["Y", 0.1449, 0.4708, 0.7088], ["O", 0.5997, 0.6674, 0.8602], ["Y", 0.1453, 0.269, 0.8667], ["O", 0.3845, 0.5441, 0.9116], ["O", 0.9286, 0.3454, 0.8598], ["Y", 0.1868, 0.6942, 0.6497], ["O", 0.1163, 0.9152, 0.9117], ["Y", 0.5717, 0.5503, 0.7117], ["O", 0.7221, 0.2364, 0.7331], ["N", 0.8325, 0.7747, 0.7906], ["Y", 0.2672, 0.335, 0.6475], ["N", 0.548, 0.4732, 0.9592], ["Y", 0.7278, 0.1943, 0.8764], ["O", 0.9978, 0.0527, 0.8536], ["O", 0.6328, 0.6424, 0.6705], ["Y", 0.0824, 0.5866, 0.8664], ["N", 0.4765, 0.4904, 0.6268], ["O", 0.5267, 0.052, 0.9598], ["N", 0.9249, 0.739, 0.8606], ["Y", 0.1984, 0.987, 0.7654], ["O", 0.233, 0.5094, 0.8544], ["Hf", 0.0218, 0.241, 0.7612], ["O", 0.9898, 0.2557, 0.7204], ["N", 0.1624, 0.1844, 0.7746], ["Y", 0.6034, 0.6934, 0.8103], ["O", 0.0213, 0.8575, 0.7393], ["Y", 0.0052, 0.6794, 0.9354], ["Y", 0.9965, 0.6976, 0.71], ["Y", 0.32, 0.6616, 0.9425], ["O", 0.2901, 0.8376, 0.768], ["O", 0.415, 0.8028, 0.6702], ["O", 0.0185, 0.5368, 0.6229], ["Y", 0.3334, 0.339, 0.935], ["O", 0.3069, 0.5027, 0.6777], ["N", 0.2295, 0.8744, 0.6248], ["Hf", 0.1779, 0.9919, 0.6491], ["O", 0.1008, 0.2225, 0.9114], ["O", 0.1922, 0.4092, 0.9611], ["Y", 0.6814, 0.504, 0.7747], ["O", 0.3884, 0.3598, 0.7253], ["O", 0.2886, 0.1965, 0.8563], ["O", 0.1005, 0.5604, 0.913], ["N", 0.6883, 0.3354, 0.6264], ["N", 0.3766, 0.0882, 0.7346], ["Y", 0.6477, 0.9698, 0.9322], ["Y", 0.1416, 0.9492, 0.8636], ["O", 0.1194, 0.9132, 0.8141], ["Y", 0.7893, 0.8878, 0.8689], ["O", 0.0127, 0.987, 0.6277], ["O", 0.7902, 0.866, 0.9165], ["O", 0.7473, 0.5491, 0.914], ["Y", 0.1816, 0.5007, 0.807], ["O", 0.0871, 0.3083, 0.6246], ["Hf", 0.3374, 0.3775, 0.7648], ["O", 0.861, 0.0399, 0.7625], ["Hf", 0.64, 0.4869, 0.6444], ["O", 0.8735, 0.1296, 0.9591], ["Hf", 0.4841, 0.6896, 0.6494], ["N", 0.9484, 0.4735, 0.6852], ["O", 0.4256, 0.8269, 0.9139], ["Y", 0.7102, 0.5428, 0.8663], ["N", 0.2052, 0.7858, 0.9597], ["Y", 0.9335, 0.9988, 0.806], ["O", 0.1941, 0.6899, 0.7128], ["N", 0.5798, 0.7745, 0.9598], ["Hf", 0.7496, 0.3722, 0.7042], ["Y", 0.3247, 0.0008, 0.9362], ["O", 0.4006, 0.7091, 0.8049], ["O", 0.9264, 0.4695, 0.9613], ["Y", 0.9007, 0.3479, 0.646], ["Y", 0.4079, 0.7217, 0.7575], ["O", 0.6383, 0.3014, 0.8548], ["Y", 0.4648, 0.2588, 0.8244], ["N", 0.2145, 0.4679, 0.7586], ["N", 0.7664, 0.5453, 0.7257], ["Y", 0.5453, 0.0998, 0.7624], ["O", 0.0391, 0.8203, 0.6719], ["N", 0.4647, 0.4331, 0.7986], ["O", 0.4483, 0.2283, 0.9209], ["N", 0.5693, 0.6416, 0.7542], ["Y", 0.8326, 0.375, 0.8176], ["Y", 0.8094, 0.8325, 0.745], ["Y", 0.5406, 0.1428, 0.6499], ["O", 0.3311, 0.174, 0.6262], ["O", 0.8033, 0.902, 0.7], ["O", 0.7319, 0.9119, 0.8256], ["Y", 0.8296, 0.841, 0.6563], ["Hf", 0.6877, 0.6795, 0.9409], ["N", 0.2162, 0.108, 0.9615], ["Y", 0.99, 0.3388, 0.9347], ["N", 0.8709, 0.7539, 0.9613]]}, "structure_after_r2scan": {"lattice_angstrom": [[9.567, 5.524, 0.0], [-9.567, 5.524, 0.0], [0.0, 0.0, 47.885]], "sites_fractional": [["Ga", 0.0025, 0.511, 0.5852], ["Ga", 0.1768, 0.8385, 0.5875], ["Ga", 0.0071, 0.9979, 0.5898], ["Ga", 0.1526, 0.3296, 0.5868], ["Ga", 0.3306, 0.6605, 0.5849], ["Ga", 0.3372, 0.1716, 0.5865], ["Ga", 0.4962, 0.497, 0.5876], ["Ga", 0.6654, 0.8313, 0.591], ["Ga", 0.4867, 0.9896, 0.5809], ["Ga", 0.6724, 0.3358, 0.5876], ["Ga", 0.8313, 0.6663, 0.5878], ["Ga", 0.8318, 0.1623, 0.5789], ["N", 0.171, 0.6709, 0.5715], ["N", 0.333, 0.0071, 0.5703], ["N", 0.1646, 0.167, 0.574], ["N", 0.326, 0.4909, 0.5725], ["N", 0.5002, 0.83, 0.5728], ["N", 0.5049, 0.3345, 0.5728], ["N", 0.6645, 0.6674, 0.5736], ["N", 0.8373, 0.9967, 0.5746], ["N", 0.6613, 0.1598, 0.573], ["N", 0.8337, 0.5031, 0.5723], ["N", 0.0024, 0.8316, 0.5744], ["N", 0.9929, 0.336, 0.5717], ["Ga", 0.1675, 0.668, 0.5316], ["Ga", 0.3317, 0.001, 0.5305], ["Ga", 0.1661, 0.1663, 0.5328], ["Ga", 0.3329, 0.4983, 0.5321], ["Ga", 0.5006, 0.8315, 0.5317], ["Ga", 0.5004, 0.3338, 0.5324], ["Ga", 0.6663, 0.6662, 0.5331], ["Ga", 0.834, 0.9961, 0.5323], ["Ga", 0.6649, 0.1672, 0.5309], ["Ga", 0.8333, 0.5013, 0.5321], ["Ga", 0.0, 0.8324, 0.5332], ["Ga", 0.0015, 0.336, 0.5309], ["N", 0.0, 0.5, 0.5183], ["N", 0.1667, 0.8333, 0.5183], ["N", 0.0, 0.0, 0.5183], ["N", 0.1667, 0.3333, 0.5183], ["N", 0.3333, 0.6667, 0.5183], ["N", 0.3333, 0.1667, 0.5183], ["N", 0.5, 0.5, 0.5183], ["N", 0.6667, 0.8333, 0.5183], ["N", 0.5, 0.0, 0.5183], ["N", 0.6667, 0.3333, 0.5183], ["N", 0.8333, 0.6667, 0.5183], ["N", 0.8333, 0.1667, 0.5183], ["Ga", 0.0, 0.5, 0.4775], ["Ga", 0.1667, 0.8333, 0.4775], ["Ga", 0.0, 0.0, 0.4775], ["Ga", 0.1667, 0.3333, 0.4775], ["Ga", 0.3333, 0.6667, 0.4775], ["Ga", 0.3333, 0.1667, 0.4775], ["Ga", 0.5, 0.5, 0.4775], ["Ga", 0.6667, 0.8333, 0.4775], ["Ga", 0.5, 0.0, 0.4775], ["Ga", 0.6667, 0.3333, 0.4775], ["Ga", 0.8333, 0.6667, 0.4775], ["Ga", 0.8333, 0.1667, 0.4775], ["N", 0.1667, 0.6667, 0.4641], ["N", 0.3333, 1.0, 0.4641], ["N", 0.1667, 0.1667, 0.4641], ["N", 0.3333, 0.5, 0.4641], ["N", 0.5, 0.8333, 0.4641], ["N", 0.5, 0.3333, 0.4641], ["N", 0.6667, 0.6667, 0.4641], ["N", 0.8333, 1.0, 0.4641], ["N", 0.6667, 0.1667, 0.4641], ["N", 0.8333, 0.5, 0.4641], ["N", 0.0, 0.8333, 0.4641], ["N", 1.0, 0.3333, 0.4641], ["Ga", 0.1667, 0.6667, 0.4232], ["Ga", 0.3333, 1.0, 0.4232], ["Ga", 0.1667, 0.1667, 0.4232], ["Ga", 0.3333, 0.5, 0.4232], ["Ga", 0.5, 0.8333, 0.4232], ["Ga", 0.5, 0.3333, 0.4232], ["Ga", 0.6667, 0.6667, 0.4232], ["Ga", 0.8333, 1.0, 0.4232], ["Ga", 0.6667, 0.1667, 0.4232], ["Ga", 0.8333, 0.5, 0.4232], ["Ga", 0.0, 0.8333, 0.4232], ["Ga", 1.0, 0.3333, 0.4232], ["N", 0.0, 0.5, 0.4099], ["N", 0.1667, 0.8333, 0.4099], ["N", 0.0, 0.0, 0.4099], ["N", 0.1667, 0.3333, 0.4099], ["N", 0.3333, 0.6667, 0.4099], ["N", 0.3333, 0.1667, 0.4099], ["N", 0.5, 0.5, 0.4099], ["N", 0.6667, 0.8333, 0.4099], ["N", 0.5, 0.0, 0.4099], ["N", 0.6667, 0.3333, 0.4099], ["N", 0.8333, 0.6667, 0.4099], ["N", 0.8333, 0.1667, 0.4099], ["Ga", 0.0, 0.5, 0.369], ["Ga", 0.1667, 0.8333, 0.369], ["Ga", 0.0, 0.0, 0.369], ["Ga", 0.1667, 0.3333, 0.369], ["Ga", 0.3333, 0.6667, 0.369], ["Ga", 0.3333, 0.1667, 0.369], ["Ga", 0.5, 0.5, 0.369], ["Ga", 0.6667, 0.8333, 0.369], ["Ga", 0.5, 0.0, 0.369], ["Ga", 0.6667, 0.3333, 0.369], ["Ga", 0.8333, 0.6667, 0.369], ["Ga", 0.8333, 0.1667, 0.369], ["N", 0.1667, 0.6667, 0.3556], ["N", 0.3333, 1.0, 0.3556], ["N", 0.1667, 0.1667, 0.3556], ["N", 0.3333, 0.5, 0.3556], ["N", 0.5, 0.8333, 0.3556], ["N", 0.5, 0.3333, 0.3556], ["N", 0.6667, 0.6667, 0.3556], ["N", 0.8333, 1.0, 0.3556], ["N", 0.6667, 0.1667, 0.3556], ["N", 0.8333, 0.5, 0.3556], ["N", 0.0, 0.8333, 0.3556], ["N", 1.0, 0.3333, 0.3556], ["H", 0.3333, 1.0, 0.3343], ["H", 0.1667, 0.1667, 0.3343], ["H", 0.3333, 0.5, 0.3343], ["H", 0.5, 0.8333, 0.3343], ["H", 0.6667, 0.6667, 0.3343], ["H", 0.6667, 0.1667, 0.3343], ["H", 0.8333, 0.5, 0.3343], ["H", 0.0, 0.8333, 0.3343], ["H", 1.0, 0.3333, 0.3343], ["Ga", 0.987, 0.4952, 0.9984], ["Ga", 0.1683, 0.8225, 0.9968], ["Ga", 0.0216, 0.0071, 0.9995], ["Ga", 0.1674, 0.3461, 0.9994], ["Ga", 0.3391, 0.6715, 0.0076], ["Ga", 0.3095, 0.1554, 0.9986], ["Ga", 0.5077, 0.4969, 0.9966], ["Ga", 0.6543, 0.8239, 0.9968], ["Ga", 0.4995, 0.0084, 0.998], ["Ga", 0.6661, 0.335, 0.0069], ["Ga", 0.8383, 0.6853, 0.9983], ["Ga", 0.8381, 0.1556, 0.997], ["N", 0.161, 0.6547, 0.0139], ["N", 0.3298, 0.9981, 0.0122], ["N", 0.1651, 0.182, 0.0157], ["N", 0.3423, 0.5036, 0.013], ["N", 0.5013, 0.8447, 0.0143], ["N", 0.4901, 0.3216, 0.0127], ["N", 0.6645, 0.6653, 0.0133], ["N", 0.8352, 0.9895, 0.0111], ["N", 0.674, 0.1681, 0.012], ["N", 0.8299, 0.5088, 0.0135], ["N", 0.0117, 0.8371, 0.0136], ["N", 0.9934, 0.3314, 0.012], ["Ga", 0.1641, 0.6657, 0.0546], ["Ga", 0.3324, 0.9994, 0.0531], ["Ga", 0.1661, 0.1683, 0.055], ["Ga", 0.3346, 0.4981, 0.0543], ["Ga", 0.5028, 0.837, 0.0548], ["Ga", 0.4961, 0.3316, 0.0541], ["Ga", 0.6665, 0.6666, 0.0534], ["Ga", 0.8339, 0.9977, 0.0526], ["Ga", 0.668, 0.1648, 0.054], ["Ga", 0.8348, 0.5037, 0.0545], ["Ga", 0.0018, 0.834, 0.0537], ["Ga", 0.9989, 0.3326, 0.0532], ["N", 0.0, 0.5, 0.0676], ["N", 0.1667, 0.8333, 0.0676], ["N", 0.0, 0.0, 0.0676], ["N", 0.1667, 0.3333, 0.0676], ["N", 0.3333, 0.6667, 0.0676], ["N", 0.3333, 0.1667, 0.0676], ["N", 0.5, 0.5, 0.0676], ["N", 0.6667, 0.8333, 0.0676], ["N", 0.5, 0.0, 0.0676], ["N", 0.6667, 0.3333, 0.0676], ["N", 0.8333, 0.6667, 0.0676], ["N", 0.8333, 0.1667, 0.0676], ["Ga", 0.0, 0.5, 0.1085], ["Ga", 0.1667, 0.8333, 0.1085], ["Ga", 0.0, 0.0, 0.1085], ["Ga", 0.1667, 0.3333, 0.1085], ["Ga", 0.3333, 0.6667, 0.1085], ["Ga", 0.3333, 0.1667, 0.1085], ["Ga", 0.5, 0.5, 0.1085], ["Ga", 0.6667, 0.8333, 0.1085], ["Ga", 0.5, 0.0, 0.1085], ["Ga", 0.6667, 0.3333, 0.1085], ["Ga", 0.8333, 0.6667, 0.1085], ["Ga", 0.8333, 0.1667, 0.1085], ["N", 0.1667, 0.6667, 0.1218], ["N", 0.3333, 1.0, 0.1218], ["N", 0.1667, 0.1667, 0.1218], ["N", 0.3333, 0.5, 0.1218], ["N", 0.5, 0.8333, 0.1218], ["N", 0.5, 0.3333, 0.1218], ["N", 0.6667, 0.6667, 0.1218], ["N", 0.8333, 1.0, 0.1218], ["N", 0.6667, 0.1667, 0.1218], ["N", 0.8333, 0.5, 0.1218], ["N", 0.0, 0.8333, 0.1218], ["N", 1.0, 0.3333, 0.1218], ["Ga", 0.1667, 0.6667, 0.1627], ["Ga", 0.3333, 1.0, 0.1627], ["Ga", 0.1667, 0.1667, 0.1627], ["Ga", 0.3333, 0.5, 0.1627], ["Ga", 0.5, 0.8333, 0.1627], ["Ga", 0.5, 0.3333, 0.1627], ["Ga", 0.6667, 0.6667, 0.1627], ["Ga", 0.8333, 1.0, 0.1627], ["Ga", 0.6667, 0.1667, 0.1627], ["Ga", 0.8333, 0.5, 0.1627], ["Ga", 0.0, 0.8333, 0.1627], ["Ga", 1.0, 0.3333, 0.1627], ["N", 0.0, 0.5, 0.1761], ["N", 0.1667, 0.8333, 0.1761], ["N", 0.0, 0.0, 0.1761], ["N", 0.1667, 0.3333, 0.1761], ["N", 0.3333, 0.6667, 0.1761], ["N", 0.3333, 0.1667, 0.1761], ["N", 0.5, 0.5, 0.1761], ["N", 0.6667, 0.8333, 0.1761], ["N", 0.5, 0.0, 0.1761], ["N", 0.6667, 0.3333, 0.1761], ["N", 0.8333, 0.6667, 0.1761], ["N", 0.8333, 0.1667, 0.1761], ["Ga", 0.0, 0.5, 0.217], ["Ga", 0.1667, 0.8333, 0.217], ["Ga", 0.0, 0.0, 0.217], ["Ga", 0.1667, 0.3333, 0.217], ["Ga", 0.3333, 0.6667, 0.217], ["Ga", 0.3333, 0.1667, 0.217], ["Ga", 0.5, 0.5, 0.217], ["Ga", 0.6667, 0.8333, 0.217], ["Ga", 0.5, 0.0, 0.217], ["Ga", 0.6667, 0.3333, 0.217], ["Ga", 0.8333, 0.6667, 0.217], ["Ga", 0.8333, 0.1667, 0.217], ["N", 0.1667, 0.6667, 0.2303], ["N", 0.3333, 1.0, 0.2303], ["N", 0.1667, 0.1667, 0.2303], ["N", 0.3333, 0.5, 0.2303], ["N", 0.5, 0.8333, 0.2303], ["N", 0.5, 0.3333, 0.2303], ["N", 0.6667, 0.6667, 0.2303], ["N", 0.8333, 1.0, 0.2303], ["N", 0.6667, 0.1667, 0.2303], ["N", 0.8333, 0.5, 0.2303], ["N", 0.0, 0.8333, 0.2303], ["N", 1.0, 0.3333, 0.2303], ["H", 0.3333, 1.0, 0.2516], ["H", 0.1667, 0.1667, 0.2516], ["H", 0.3333, 0.5, 0.2516], ["H", 0.5, 0.8333, 0.2516], ["H", 0.6667, 0.6667, 0.2516], ["H", 0.6667, 0.1667, 0.2516], ["H", 0.8333, 0.5, 0.2516], ["H", 0.0, 0.8333, 0.2516], ["H", 1.0, 0.3333, 0.2516], ["N", 0.0764, 0.5881, 0.8149], ["Y", 0.3241, 0.8492, 0.8163], ["Y", 0.3956, 0.8994, 0.7074], ["O", 0.2878, 0.767, 0.8602], ["Y", 0.9866, 0.9967, 0.9351], ["O", 0.7538, 0.175, 0.6736], ["N", 0.5696, 0.9257, 0.7336], ["Hf", 0.9639, 0.6971, 0.8185], ["O", 0.8127, 0.6546, 0.6268], ["O", 0.4497, 0.077, 0.8101], ["Y", 0.6233, 0.3427, 0.9338], ["O", 0.0161, 0.2761, 0.8021], ["O", 0.6514, 0.9863, 0.8835], ["O", 0.3327, 0.6391, 0.6226], ["Y", 0.413, 0.6764, 0.8772], ["O", 0.7075, 0.2973, 0.7837], ["O", 0.383, 0.0425, 0.6751], ["N", 0.6618, 0.8371, 0.6299], ["O", 0.7497, 0.2462, 0.9179], ["Hf", 0.3984, 0.2048, 0.7017], ["Y", 0.786, 0.0653, 0.714], ["O", 0.2294, 0.1612, 0.6775], ["N", 0.5955, 0.3408, 0.6815], ["N", 0.7835, 0.5108, 0.8216], ["Y", 0.1674, 0.4645, 0.7097], ["O", 0.6056, 0.6665, 0.8587], ["Y", 0.1134, 0.2551, 0.8664], ["O", 0.372, 0.5362, 0.9127], ["O", 0.9186, 0.326, 0.8592], ["Y", 0.1968, 0.6934, 0.6493], ["O", 0.1034, 0.9123, 0.912], ["Y", 0.606, 0.5576, 0.7127], ["O", 0.7404, 0.2266, 0.7317], ["N", 0.8464, 0.769, 0.7933], ["Y", 0.2727, 0.3255, 0.6468], ["N", 0.5343, 0.4671, 0.9586], ["Y", 0.7078, 0.1986, 0.8751], ["O", 0.9792, 0.0248, 0.8553], ["O", 0.6408, 0.6361, 0.6702], ["Y", 0.0838, 0.5786, 0.8662], ["N", 0.4856, 0.4824, 0.6269], ["O", 0.5119, 0.0476, 0.9598], ["N", 0.9621, 0.7095, 0.8618], ["Y", 0.2235, 0.9914, 0.7661], ["O", 0.2298, 0.4835, 0.8554], ["Hf", 0.0602, 0.2357, 0.7619], ["O", 0.0169, 0.2499, 0.7216], ["N", 0.2089, 0.191, 0.7718], ["Y", 0.6094, 0.6879, 0.8079], ["O", 0.0485, 0.851, 0.7412], ["Y", 0.9878, 0.6695, 0.9339], ["Y", 0.0312, 0.6921, 0.7127], ["Y", 0.2969, 0.6513, 0.9412], ["O", 0.3356, 0.8651, 0.7711], ["O", 0.4176, 0.7923, 0.6699], ["O", 0.0285, 0.5361, 0.6228], ["Y", 0.312, 0.3381, 0.9347], ["O", 0.3129, 0.4974, 0.6753], ["N", 0.2579, 0.8803, 0.6231], ["Hf", 0.2012, 0.9919, 0.6494], ["O", 0.081, 0.2149, 0.9118], ["O", 0.1793, 0.4022, 0.9616], ["Y", 0.7002, 0.4884, 0.7784], ["O", 0.415, 0.3704, 0.7232], ["O", 0.2612, 0.1857, 0.8566], ["O", 0.0902, 0.5511, 0.913], ["N", 0.7026, 0.334, 0.6262], ["N", 0.399, 0.091, 0.7341], ["Y", 0.6278, 0.9638, 0.932], ["Y", 0.1269, 0.9464, 0.8645], ["O", 0.1455, 0.9068, 0.8176], ["Y", 0.7616, 0.8897, 0.8681], ["O", 0.025, 0.9773, 0.6288], ["O", 0.7711, 0.8586, 0.9152], ["O", 0.7351, 0.5498, 0.9134], ["Y", 0.2144, 0.4968, 0.8085], ["O", 0.0901, 0.301, 0.6244], ["Hf", 0.3769, 0.394, 0.7638], ["O", 0.8892, 0.0323, 0.7621], ["Hf", 0.651, 0.4816, 0.6446], ["O", 0.8561, 0.1242, 0.9586], ["Hf", 0.4871, 0.6786, 0.6498], ["N", 0.9783, 0.4757, 0.6867], ["O", 0.4168, 0.8185, 0.9147], ["Y", 0.723, 0.5451, 0.865], ["N", 0.1864, 0.776, 0.9595], ["Y", 0.9282, 0.9907, 0.807], ["O", 0.2305, 0.6864, 0.7203], ["N", 0.5713, 0.7713, 0.9606], ["Hf", 0.7773, 0.3741, 0.7054], ["Y", 0.3002, 0.9916, 0.9387], ["O", 0.4132, 0.7022, 0.8043], ["O", 0.9221, 0.4673, 0.9614], ["Y", 0.9252, 0.3475, 0.6467], ["Y", 0.4137, 0.7212, 0.7564], ["O", 0.6015, 0.3105, 0.865], ["Y", 0.4457, 0.2513, 0.8296], ["N", 0.2349, 0.4614, 0.7597], ["N", 0.7961, 0.5455, 0.7275], ["Y", 0.5638, 0.0935, 0.7628], ["O", 0.0942, 0.8121, 0.6733], ["N", 0.4873, 0.432, 0.8007], ["O", 0.4124, 0.2136, 0.9227], ["N", 0.5772, 0.631, 0.7553], ["Y", 0.873, 0.3663, 0.8137], ["Y", 0.8373, 0.8209, 0.7466], ["Y", 0.5734, 0.1436, 0.6513], ["O", 0.3316, 0.1707, 0.625], ["O", 0.8198, 0.8853, 0.7012], ["O", 0.7259, 0.9118, 0.8236], ["Y", 0.8323, 0.8364, 0.6557], ["Hf", 0.6727, 0.6732, 0.9405], ["N", 0.1766, 0.0807, 0.9656], ["Y", 0.9706, 0.3297, 0.9347], ["N", 0.8579, 0.7485, 0.9604]]}, "definitions": "The barrier for holes is the channel's valence edge less the insulator's, and that for electrons is the insulator's conduction edge less the channel's. By our own rule, the glass's valence edge passes over one filled level for every 20 anions, which in oxides usually puts it 0.2 to 0.7 eV under the highest, and with nitrogen can put it further. Its conduction edge passes over up to as many empty levels that are spread over fewer than ten atoms.", "run_times": ["r²SCAN and HSE06 on the channel's crystal (4 atoms): 11 s on 16 vCPUs (Intel Xeon).", "melt, quench and vibrations of the glass with PET-MAD, 6 runs (98 atoms): 739 to 2,068 s each on 4 vCPUs (AMD EPYC, Intel Xeon).", "r²SCAN relaxation of the glass in the DFT code, 6 runs (98 atoms): 296 to 1,064 s each on 16 vCPUs (AMD EPYC, Intel Xeon).", "levels of the glass in the DFT code, once with HSE06 and twice with dielectric-dependent PBE0, 6 runs (98 atoms): 230 to 785 s each on 16 vCPUs (AMD EPYC, Intel Xeon).", "melt and quench of the insulator on the channel with PET-MAD, 10 runs (283 atoms): 484 to 1,239 s each on 16 vCPUs (AMD EPYC, Intel Xeon).", "r²SCAN relaxation of the stack in the DFT code, 10 runs (373 atoms): 462 to 1,413 s each on 16 vCPUs (Intel Xeon)."]}